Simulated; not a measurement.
{"material": "amorphous As₃₃S₃₉Se₂₈", "nominal_atomic_percent": {"As": 33.0, "S": 39.0, "Se": 28.0}, "how_its_cells_were_made": "A learned potential (a NEP) cooled 6 melts of about 100 atoms (starting temperature 1200 K) at 0.7 K/ps, under 0.3 GPa, and another, PET-MAD, annealed them. VASP, in r²SCAN+rVV10 without spin, then relaxed each glass's atoms and volume at 0 K. The melts were cooled under a load, which was chosen to bring six trial glasses near their measured densities. So fast a quench leaves more disorder than a real glass has, and the composition may really crystallise or unmix.", "cell": "Number 3 of 6. One cell's values scatter about the glass's.", "atoms_in_the_cell": {"As": 32, "S": 38, "Se": 27}, "structure": {"method": "A learned potential's quench, last relaxed in r²SCAN+rVV10 by our DFT code.", "cubic_cell_side_angstrom": 14.037, "positions_angstrom": {"As": [[4.91, 1.42, 10.77], [1.13, 12.78, 1.61], [0.59, 4.05, 12.39], [2.29, 7.15, 11.17], [6.64, 0.06, 8.17], [13.24, 7.0, 13.37], [5.9, 6.56, 5.61], [13.54, 11.24, 5.61], [12.77, 8.14, 7.11], [7.77, 2.56, 1.82], [9.43, 1.55, 4.83], [8.15, 8.89, 6.21], [2.77, 5.9, 7.16], [8.36, 10.35, 10.19], [4.7, 2.09, 0.33], [3.04, 7.36, 2.5], [5.33, 11.5, 6.12], [5.12, 12.01, 11.43], [2.12, 12.82, 4.86], [13.52, 9.92, 11.41], [7.47, 5.8, 0.67], [8.91, 4.2, 12.29], [5.08, 8.22, 13.41], [13.58, 9.89, 2.25], [11.3, 7.16, 2.47], [2.08, 12.83, 11.64], [6.33, 3.62, 8.89], [11.99, 1.49, 7.17], [3.88, 3.67, 3.41], [3.4, 8.95, 8.7], [0.97, 13.47, 8.15], [12.88, 3.91, 9.49]], "S": [[11.42, 9.43, 2.72], [12.53, 5.03, 12.57], [11.86, 7.89, 9.24], [13.11, 12.14, 2.31], [4.62, 5.76, 3.0], [9.63, 5.28, 0.15], [1.69, 5.79, 5.12], [1.57, 5.09, 10.58], [8.25, 1.55, 13.88], [13.36, 6.69, 1.6], [11.32, 8.18, 13.1], [10.81, 2.95, 9.72], [4.2, 2.77, 9.11], [1.67, 0.24, 3.2], [10.68, 2.97, 6.01], [11.53, 1.13, 13.28], [13.87, 2.46, 10.98], [6.36, 13.44, 1.45], [1.35, 8.25, 9.37], [2.34, 6.59, 0.48], [4.46, 13.85, 0.64], [6.77, 0.71, 2.94], [3.19, 10.83, 11.84], [12.88, 0.61, 5.27], [12.17, 10.04, 13.29], [7.08, 7.39, 7.45], [3.37, 8.0, 6.6], [11.79, 9.81, 9.93], [9.44, 12.08, 9.11], [8.47, 13.79, 9.61], [13.66, 2.97, 7.57], [6.75, 4.46, 13.01], [2.77, 13.36, 9.52], [3.72, 2.53, 12.39], [1.82, 3.89, 4.48], [8.4, 11.45, 12.19], [7.02, 2.31, 10.69], [0.67, 0.41, 0.12]], "Se": [[10.94, 13.64, 4.95], [6.49, 11.01, 13.14], [4.77, 4.63, 6.53], [7.35, 12.8, 6.31], [6.4, 9.8, 4.79], [1.03, 11.13, 7.52], [4.67, 8.9, 1.7], [9.19, 6.03, 10.75], [0.65, 9.5, 4.41], [4.19, 5.93, 13.53], [9.83, 0.05, 0.14], [12.37, 5.97, 4.33], [9.96, 2.7, 2.79], [7.86, 5.4, 4.8], [13.03, 1.67, 0.79], [7.18, 2.17, 7.14], [2.78, 3.06, 1.36], [4.43, 7.18, 10.01], [7.45, 7.87, 13.44], [13.78, 12.3, 11.35], [6.09, 10.84, 9.54], [4.39, 12.42, 4.12], [11.29, 6.41, 6.35], [2.44, 0.49, 6.51], [9.51, 4.54, 8.92], [8.56, 7.51, 4.11], [11.59, 10.11, 6.45]]}}, "density": {"method": "The volume that VASP's r²SCAN+rVV10 gave after the learned potential's quench.", "known_error": "It was about 4% under the measured density in 32 chalcogenide glasses and films.", "g_per_cm3": 3.45}, "thermal_conductivity": {"method": "Calculated by the harmonic theory of Allen and Feldman, in r²SCAN+rVV10 without spin, by our plane-wave PAW DFT code. That relaxed the cell's atoms again at its volume, to 0.003 eV/Å, and found its force constants by perturbation theory, at 300 eV and Γ. They were interpolated to 4×4×4 wavevectors, with the long-ranged forces of the Born charges. A mode's diffusivity sums its couplings to the others by the heat flux, and we gave that sum's delta function a Gaussian's standard deviation of 0.52 meV, which is four spacings of the lower half of the modes. The modes have Bose–Einstein statistics, and the structure is frozen at every temperature. Anharmonicity, the long free paths of sound waves, any electrons' heat and a film's interfaces are left out.", "known_error": "It usually reads low, and it failed its check on changes. For about 35 chalcogenide glasses and films at room temperature, it gave a median of about 0.75 of the measured value, and 0.6 to 1.15 for eight in ten. Most bulk selenides read about 0.7, as did Ge₂Sb₂Te₅, the best-measured film, while one laboratory's films and two Te-rich glasses mostly read high. It followed the changes among bulk Ge–Ga–Se glasses, but among like tellurides it did worse than assuming none. Other temperatures are unchecked, and many such glasses soften or crystallise below 600 K.", "at_300_k_w_per_m_k": 0.131, "along_x_y_and_z_at_300_k_w_per_m_k": [0.111, 0.123, 0.159], "by_temperature_w_per_m_k": {"100 K": 0.116, "150 K": 0.124, "200 K": 0.128, "250 K": 0.13, "300 K": 0.131, "400 K": 0.132, "500 K": 0.133, "600 K": 0.133}}, "dielectric_response": {"method": "Perturbation theory in r²SCAN+rVV10 by our DFT code, on one shifted k-point, with the ions' part from the harmonic modes at Γ. One soft mode can dominate that part in a cell.", "known_error": "These weren't checked against measurements, and defect levels in a quenched cell's gap can inflate them. In 99 chalcogenide cells the electronic constant was a median 6% above that of a method in VASP, and the static one 9%.", "electronic_dielectric_constant": 6.23, "static_dielectric_constant": 7.94, "mean_born_charges_e": {"As": 1.75, "S": -0.96, "Se": -0.72}}, "run_times": ["r²SCAN+rVV10 relaxation, perturbation theory with a field and Allen–Feldman sums in our DFT code (97 atoms): 752 s on 16 vCPUs (AMD EPYC)."]}